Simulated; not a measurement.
{"formula": "Ca2LaAgTe4", "space_group": "P2/m", "property": "refractive index and optical absorption", "method": {"name": "r²SCAN+rVV10 by independent particles, moved to HSE06's gap, without excitons, local fields, phonons or spin–orbit coupling", "program": "dft", "known_error": "In our tests on 54 crystals with direct gaps over 1.2 eV, it missed the refractive index measured below the gap by 3% on average, while Abbe numbers were about a quarter too high, and absorption near the edge was often only half the measured."}, "notes": ["If p, d or f levels of Te form a band edge, spin–orbit coupling mixes them, which can brighten a weak or forbidden transition, though not one that parity forbids. r²SCAN+rVV10 misplaces the f levels of La, so the transitions from or to them are unreliable.", "The onsets share the error of HSE06's gap. In our tests on 80 compounds of Cu or Ag, HSE06 missed the measured gap by 0.35 eV on average, and was usually too narrow.", "Coordinates of k are in the reciprocal axes of the conventional cell.", "The remaining notes are on the crystal's structure and ground state.", "r²SCAN+rVV10 puts Cu's and Ag's filled d levels too high, so such a compound's gap is typically 0.6 to 1.1 eV too narrow, and can close."], "caution": "Some of these results are doubtful; see the notes after them.", "values": {"refractive_index_at_long_wavelengths": 2.73, "electronic_permittivity": 7.47, "refractive_index_at_589_nm": 3.12, "refractive_index_at_589_nm_by_polarisation": {"at 50° from c": 3.1, "along b": 3.1, "at 30° from a": 3.15}, "birefringence_at_long_wavelengths": 0.035, "birefringence_at_589_nm": 0.05, "abbe_number": null, "onset_of_direct_absorption_at_1_per_μm_eV": 2.31, "onset_above_band_gap_eV": 1.06, "onset_of_direct_absorption_at_10_per_μm_eV": 2.72, "direct_absorption_at_589_nm_per_μm": 0.46, "efficiency_of_an_ideal_solar_cell_0.5_μm_thick_by_direct_absorption_percent": 11.0}, "structure": {"cell": {"a": 7.672, "b": 4.517, "c": 7.808, "beta": 109.72}, "sites": [["Ag", "1a", 0, 0, 0], ["Ca", "1f", 0, 0.5, 0.5], ["Ca", "1g", 0.5, 0, 0.5], ["La", "1e", 0.5, 0.5, 0], ["Te", "2m", 0.2451, 0, 0.746], ["Te", "2n", 0.2413, 0.5, 0.2444]], "relaxed_in": "r²SCAN+rVV10", "starting_structure": "a calculated one from the Alexandria database"}, "ground_state": {"method": "r²SCAN+rVV10", "program": "dft", "energy_above_hull_meV_per_atom": 94, "magnetic_order": "none"}, "notes_on_the_results": {"notes": ["Every transition is moved up by 0.29 eV, which makes the least direct gap 1.48 eV, as in HSE06. The band gap in HSE06 is 1.25 eV, and without phonons nothing is absorbed between the two.", "The transition across r²SCAN+rVV10's least direct gap, at a point near k = (0.04, 0.01, −0.1), is weak: its Kane energy 2|p|²/m is 0.01 eV, as a mean over polarisations. The first transition at that point whose mean Kane energy is 1 eV or more lies 1.19 eV higher.", "Direct absorption that is under 1 per μm, but can still matter in a thick piece, begins at the least direct gap of 1.48 eV.", "The polarisations' onsets lie close together: their spread, from where one reaches 1 per μm to where all do, is 0.06 eV.", "Up to 8 eV, the mean ε₂, smoothed by 0.1 eV, has peaks of 10 at 4.8 eV and 11 at 5.9 eV.", "Light of 589 nm lies above the direct gap, so the index there is the real part of a complex one, which we haven't tested and which can change fast with the wavelength. The mean index rises by 0.4919 from 656 to 486 nm, for an Abbe number of 4.3, which doesn't count, since the crystal absorbs at or near those wavelengths.", "Sunlight (AM1.5G) offers 37.7 mA/cm² above the band gap of 1.25 eV, of which a film 500 nm thick on a mirror, with no reflection at its front, absorbs 12.9 by direct transitions. With only the radiative loss of a perfect absorber with that gap, a film's efficiency would be 11.0%.", "Spin–orbit coupling, which is left out, narrows the least direct gap by 0.26 eV, and may move the onsets by as much. The absorption at 589 nm could then be much stronger."]}, "run_times": {"this_property": ["HSE06 single point with band energies (8 atoms, 54 k-points, bands at 9 k-points): 31 s on 16 vCPUs (AMD EPYC).", "HSE06 single point (8 atoms, 54 k-points): 20 s on 16 vCPUs (AMD EPYC).", "r²SCAN+rVV10 single point with independent-particle optics (8 atoms, 120 k-points, 60-point k-mesh for the optics, 124 bands, k·p interpolation between the k-points): 86 s on 4 vCPUs (AMD EPYC).", "r²SCAN+rVV10 single point with independent-particle optics (8 atoms, 120 k-points, 1 k-point for the optics, 36 empty bands): 40 s on 4 vCPUs (AMD EPYC).", "Together these used 22 vCPU-minutes."]}}